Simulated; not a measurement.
{"formula": "Er6Cu16Al7", "space_group": "Fm-3m", "property": "phonon spectrum", "method": {"name": "harmonic phonons by finite displacements in r²SCAN", "program": "Our DFT code for the forces and phonopy 4.13 for the interpolation, with our own scripts for the force constants and sums", "known_error": "In our tests on crystals that r²SCAN makes metals without moments, the entropy at 298 K was typically 2% from the measured one and at worst 13% too low (13 crystals), the highest optical frequency at Γ, without any longitudinal shift, typically 4% and at worst 14% (14), and the zone's boundary wasn't tested."}, "notes": ["The force constants are from frozen waves at 3 distinct wavevectors, on a superlattice that is at least 17 Å across.", "The electrons are smeared by 0.15 eV, which weakens any anomaly that comes from the Fermi surface.", "The sums over the modes are given whether or not the crystal survives to each temperature, and leave out anharmonicity, thermal expansion and the electrons' part.", "The sums also lack the part of the 4f electrons that are held in the core.", "The k-points can move a metal's low modes far: in our tests a denser mesh raised one by half in one metal, and made a large imaginary one real in another.", "An instability that the Fermi surface causes between the calculated wavevectors could be missed, as could a weak one to a uniform strain.", "The Debye temperature is that of a Debye spectrum with the same mean frequency, and can lie far from the usual one, which rests on the sound waves.", "The dispersion's lines are in the reciprocal axes of the conventional cell, and run from Γ up to the wave that doubles the primitive cell. A point with * is interpolated, which is least sure for the lowest branches, and can make a real mode imaginary.", "Our tests of these vibrations against measurement had no crystal with a partly filled 4f shell in the core.", "The remaining notes are on the crystal's structure and ground state.", "Er is calculated as trivalent, with its 4f electrons held in the core, so their moment and levels are left out. Its PAW file is pslibrary's, regenerated with an added f projector that was set by agreement with VASP."], "values": {"has_imaginary_modes": false, "highest_frequency_cm-1": 340, "optical_frequencies_at_gamma_cm-1": [62, 62, 83, 86, 86, 86, 92, 92, 92, 103, 103, 103, 107, 107, 107, 115, 115, 115, 120, 120, 120, 120, 120, 123, 123, 123, 131, 131, 131, 132, 132, 132, 139, 139, 139, 139, 139, 143, 143, 144, 145, 145, 145, 147, 147, 147, 153, 158, 158, 158, 161, 161, 161, 172, 172, 172, 177, 180, 190, 190, 193, 193, 193, 268, 268, 268, 268, 268, 268, 271, 271, 271, 293, 293, 293, 297, 297, 297, 328, 338, 338, 338, 339, 339], "frequencies_at_zone_boundary_cm-1": {"L": [53, 53, 60, 60, 74, 80, 80, 88, 91, 92, 92, 93, 93, 99, 103, 103, 105, 107, 111, 112, 112, 112, 116, 120, 120, 122, 122, 128, 129, 129, 135, 137, 137, 138, 138, 139, 140, 140, 142, 142, 144, 145, 145, 146, 146, 148, 148, 148, 149, 149, 154, 154, 159, 165, 165, 169, 169, 169, 172, 176, 178, 179, 187, 187, 190, 190, 267, 270, 270, 270, 271, 271, 272, 272, 273, 291, 294, 294, 295, 295, 296, 336, 336, 339, 339, 339, 339], "X": [60, 63, 63, 67, 67, 74, 80, 81, 88, 88, 94, 94, 98, 101, 101, 102, 104, 111, 111, 112, 112, 112, 114, 118, 127, 131, 131, 132, 133, 133, 134, 134, 136, 136, 136, 136, 136, 138, 139, 140, 144, 145, 146, 147, 147, 147, 148, 148, 148, 150, 160, 164, 164, 167, 167, 168, 168, 168, 169, 170, 176, 178, 185, 185, 186, 190, 265, 267, 269, 269, 270, 272, 272, 273, 273, 288, 294, 295, 295, 296, 296, 335, 338, 339, 339, 339, 340]}, "dispersion_cm-1": {"(ζ, 0, 0)": {"ζ = 0": [0, 0, 0, 62, 62, 83, 86, 86, 86, 92, 92, 92, 103, 103, 103, 107, 107, 107, 115, 115, 115, 120, 120, 120, 120, 120, 123, 123, 123, 131, 131, 131, 132, 132, 132, 139, 139, 139, 139, 139, 143, 143, 144, 145, 145, 145, 147, 147, 147, 153, 158, 158, 158, 161, 161, 161, 172, 172, 172, 177, 180, 189, 189, 193, 193, 193, 268, 268, 268, 268, 268, 268, 271, 271, 271, 293, 293, 293, 297, 297, 297, 328, 338, 338, 338, 339, 339], "ζ = 1/2*": [36, 36, 58, 61, 70, 82, 82, 85, 91, 91, 94, 96, 97, 97, 100, 103, 103, 103, 113, 113, 115, 116, 116, 117, 125, 125, 125, 126, 128, 132, 132, 132, 136, 136, 138, 139, 140, 142, 142, 142, 143, 143, 144, 145, 145, 147, 147, 147, 148, 155, 157, 160, 160, 160, 163, 163, 170, 171, 171, 177, 178, 187, 187, 189, 189, 189, 267, 268, 269, 269, 270, 270, 270, 272, 272, 291, 294, 294, 295, 296, 296, 332, 338, 338, 338, 339, 339], "ζ = 1": [60, 63, 63, 67, 67, 74, 80, 81, 88, 88, 94, 94, 98, 101, 101, 102, 104, 111, 111, 112, 112, 112, 114, 118, 127, 131, 131, 132, 133, 133, 134, 134, 136, 136, 136, 136, 136, 138, 139, 140, 144, 145, 146, 147, 147, 147, 148, 148, 148, 150, 160, 164, 164, 167, 167, 168, 168, 168, 169, 170, 176, 178, 185, 185, 186, 190, 265, 267, 269, 269, 270, 272, 272, 273, 273, 288, 294, 295, 295, 296, 296, 335, 338, 339, 339, 339, 340]}, "(ζ, ζ, 0)": {"ζ = 0": [0, 0, 0, 62, 62, 83, 86, 86, 86, 92, 92, 92, 103, 103, 103, 107, 107, 107, 115, 115, 115, 120, 120, 120, 120, 120, 123, 123, 123, 131, 131, 131, 132, 132, 132, 139, 139, 139, 139, 139, 143, 143, 144, 145, 145, 145, 147, 147, 147, 153, 158, 158, 158, 161, 161, 161, 172, 172, 172, 177, 180, 189, 189, 193, 193, 193, 268, 268, 268, 268, 268, 268, 271, 271, 271, 293, 293, 293, 297, 297, 297, 328, 338, 338, 338, 339, 339], "ζ = 1/2*": [47, 50, 63, 68, 71, 79, 84, 85, 86, 92, 93, 93, 93, 100, 100, 103, 104, 106, 112, 112, 113, 115, 116, 121, 122, 123, 125, 127, 131, 132, 133, 134, 135, 138, 139, 140, 140, 141, 141, 142, 144, 144, 144, 145, 145, 146, 148, 148, 150, 151, 154, 160, 163, 164, 164, 167, 169, 169, 169, 175, 177, 181, 187, 188, 189, 191, 266, 269, 270, 270, 270, 271, 271, 272, 272, 291, 294, 295, 295, 295, 296, 334, 337, 339, 339, 339, 339], "ζ = 1": [60, 63, 63, 67, 67, 74, 80, 81, 88, 88, 94, 94, 98, 101, 101, 102, 104, 111, 111, 112, 112, 112, 114, 118, 127, 131, 131, 132, 133, 133, 134, 134, 136, 136, 136, 136, 136, 138, 139, 140, 144, 145, 146, 147, 147, 147, 148, 148, 148, 150, 160, 164, 164, 167, 167, 168, 168, 168, 169, 170, 176, 178, 185, 185, 186, 190, 265, 267, 269, 269, 270, 272, 272, 273, 273, 288, 294, 295, 295, 296, 296, 335, 338, 339, 339, 339, 340]}, "(ζ, ζ, ζ)": {"ζ = 0": [0, 0, 0, 62, 62, 83, 86, 86, 86, 92, 92, 92, 103, 103, 103, 107, 107, 107, 115, 115, 115, 120, 120, 120, 120, 120, 123, 123, 123, 131, 131, 131, 132, 132, 132, 139, 139, 139, 139, 139, 143, 143, 144, 145, 145, 145, 147, 147, 147, 153, 158, 158, 158, 161, 161, 161, 172, 172, 172, 177, 180, 189, 189, 193, 193, 193, 268, 268, 268, 268, 268, 268, 271, 271, 271, 293, 293, 293, 297, 297, 297, 328, 338, 338, 338, 339, 339], "ζ = 1/4*": [31, 31, 52, 64, 64, 85, 86, 86, 88, 89, 89, 94, 99, 99, 101, 103, 103, 107, 114, 114, 114, 118, 119, 120, 120, 123, 123, 125, 125, 127, 133, 133, 137, 138, 138, 139, 139, 142, 142, 142, 142, 143, 143, 145, 145, 145, 147, 147, 147, 153, 156, 156, 160, 163, 163, 164, 171, 171, 171, 176, 179, 187, 188, 188, 191, 191, 267, 269, 269, 269, 270, 270, 271, 271, 272, 292, 294, 294, 296, 296, 296, 331, 338, 339, 339, 339, 339], "ζ = 1/2": [53, 53, 60, 60, 74, 80, 80, 88, 91, 92, 92, 93, 93, 99, 103, 103, 105, 107, 111, 112, 112, 112, 116, 120, 120, 122, 122, 128, 129, 129, 135, 137, 137, 138, 138, 139, 140, 140, 142, 142, 144, 145, 145, 146, 146, 148, 148, 148, 149, 149, 154, 154, 159, 165, 165, 169, 169, 169, 172, 176, 178, 179, 187, 187, 190, 190, 267, 270, 270, 270, 271, 271, 272, 272, 273, 291, 294, 294, 295, 295, 296, 336, 336, 339, 339, 339, 339]}}, "density_of_states": {"bin_width_cm-1": 20, "percent_of_modes": [0, 0, 2, 5, 9, 11, 15, 17, 11, 5, 0, 0, 0, 10, 7, 0, 7]}, "mean_frequency_cm-1": 170, "mean_frequency_by_element_cm-1": {"Er": 103, "Cu": 149, "Al": 277}, "debye_temperature_of_the_mean_frequency_K": 326, "widest_gap_cm-1": 72, "branch_groups": [{"branches": 66, "range_cm-1": [0, 193], "kinetic_energy_percent": {"Cu": 70, "Er": 27}}, {"branches": 9, "range_cm-1": [265, 273], "kinetic_energy_percent": {"Al": 90}}, {"branches": 6, "range_cm-1": [288, 297], "kinetic_energy_percent": {"Al": 90}}, {"branches": 6, "range_cm-1": [328, 340], "kinetic_energy_percent": {"Al": 85, "Cu": 15}}], "zero_point_energy_meV_per_atom": 31.6, "vibrational_free_energy_meV_per_atom": {"50 K": 31, "100 K": 28, "200 K": 9, "298 K": -21, "600 K": -154, "1000 K": -390}, "vibrational_entropy_J_per_K_mol_atoms": {"50 K": 3.1, "100 K": 11.1, "200 K": 24.3, "298 K": 33.3, "600 K": 50.1, "1000 K": 62.7}, "isochoric_heat_capacity_J_per_K_mol_atoms": {"50 K": 7.2, "100 K": 15.8, "200 K": 21.7, "298 K": 23.4, "600 K": 24.5, "1000 K": 24.8}, "isochoric_specific_heat_at_298_K_J_per_g_K": 0.307, "mean_on_site_force_constant_N_per_m": {"Er": 118, "Cu": 90, "Al": 128}, "rms_displacement_along_one_axis_at_298_K_Å": {"Er": 0.077, "Cu": 0.085, "Al": 0.079}, "rms_displacement_along_one_axis_at_0_K_Å": {"Er": 0.033, "Cu": 0.044, "Al": 0.05}}, "structure": {"cell": {"a": 12.169}, "sites": [["Er", "24e", 0.2873, 0, 0], ["Cu", "32f", 0.122, 0.122, 0.122], ["Cu", "32f", 0.3267, 0.3267, 0.3267], ["Al", "4a", 0, 0, 0], ["Al", "24d", 0, 0.25, 0.25]], "relaxed_in": "r²SCAN", "starting_structure": "a calculated one from the Materials Project"}, "ground_state": {"method": "r²SCAN", "program": "our DFT code", "energy_above_hull_meV_per_atom": 0, "magnetic_order_without_4f_moments": "none"}, "notes_on_the_results": {"notes": ["The zone's boundary is listed only where a wave doubles the cell. The softest mode there has 61% of its kinetic energy on Er and 35% on Cu, and moves the atoms mostly across the wavevector. Cu moves furthest."]}, "run_times": {"this_property": ["Our DFT code, r²SCAN single point, 29 runs: from 13 s (29 atoms, 6×6×6 k-mesh) to 15 min (58 atoms, 108 k-points) on 16 vCPUs, summing to 3.9 h.", "phonopy, phonon spectrum and thermal properties from given force constants (29 atoms): 3 s on 4 vCPUs (AMD EPYC).", "phonopy, phonon density of states from given force constants (29 atoms): 3 s on 4 vCPUs (AMD EPYC).", "phonopy, phonon dispersion from given force constants (29 atoms): 2 s on 4 vCPUs (AMD EPYC).", "Together these used 63 vCPU-hours."]}}